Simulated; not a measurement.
{"formula": "Cu2CdSiS4", "space_group": "Pmn2_1", "property": "point defect", "of": {"defect": "Ni on Cu's site"}, "method": {"name": "r²SCAN supercell at one k-point, searched from several starting structures in PBEsol, corrected for its size, and set against HSE06's band edges", "program": "VASP 6.6.1, with our DFT code for the band edges and the permittivity, and pydefect 0.10.1 for the correction", "known_error": "Twenty-nine levels of Ti to Cu, nearly all in tetrahedral semiconductors, were 0.2 eV from measured ones on average, but both in gaps of over 3.5 eV were 0.8 too high; formation energies were 0.5 eV off for Schottky and Frenkel pairs, nearly all in halides, and a like calculation of neutral oxygen vacancies was 0.8 eV off."}, "notes": ["Charges from +3 to −1 were calculated, in a supercell of 64 atoms whose images lie 11.8 Å apart. There, at one mean-value k-point, away from Γ, VASP relaxed 21 defect structures with PBEsol, and then, with r²SCAN, the best at each charge that the defect held. A relaxation stops, often at its first step in the second functional, once it is predicted to gain under 4 meV more in the first or 8 meV in the second, and that gain is counted. One that runs out of steps may have up to 50 meV left. The size correction (after Kumagai and Oba) uses a static permittivity of 8.5 to 9.7 by axis.", "Where Ni has a partly filled d or f shell, its levels are less sure, since r²SCAN misplaces such a shell.", "Only the nearest neighbours are listed, so longer bonds may be left out.", "The remaining notes are on the crystal's structure and ground state.", "r²SCAN puts Cu's and Ag's filled d levels too high, so such a compound's gap is typically 0.6 to 1.1 eV too narrow, and can close."], "caution": "Some of these results are doubtful; see the notes after them.", "values": {"host_band_gap_eV": 2.33, "stable_charges": [1, 0, -1], "transition_levels": [{"charges": "+1/0", "above_valence_band_eV": 0.82, "below_conduction_band_eV": 1.51}, {"charges": "0/-1", "above_valence_band_eV": 1.99, "below_conduction_band_eV": 0.34}], "formation_energy_with_fermi_level_at_valence_band_top_eV": {"+1": -0.26, "0": 0.56, "-1": 2.56}, "formation_energy_with_fermi_level_in_mid_gap_eV": 0.56, "growth_for_these_energies": {"favours_the_defect": "most", "chemical_potentials_from_elements_at_0_K_eV": {"Ni": -0.3, "Cu": -0.23}, "in_equilibrium_with": ["solid Cd₄SiS₆ from the Materials Project", "solid NiS", "solid Ni₂Si from the Materials Project", "solid Ni₂SiS₄ (structure by analogy)"]}, "unpaired_electrons": {"+1": 2, "0": 1, "-1": 0}, "capture_of_a_carrier": {"charge_before": 1, "captures": "electron", "zero_phonon_line_eV": 1.51, "relaxation_energy_eV": 0.16, "mean_phonon_energy_meV": 40, "huang_rhys_factor": 4.0, "classical_barrier_to_nonradiative_capture_eV": 2.82, "emission_peak_if_radiative_eV": 1.35, "emission_width_at_300_K_eV": 0.23}}, "structure": {"cell": {"a": 7.611, "b": 6.44, "c": 6.239}, "sites": [["Cu", "4b", 0.2484, 0.1752, 0], ["Cd", "2a", 0, 0.3468, 0.4969], ["Si", "2a", 0, 0.6809, 0.9934], ["S", "2a", 0, 0.359, 0.9042], ["S", "2a", 0, 0.7086, 0.3361], ["S", "4b", 0.2238, 0.8405, 0.8653]], "relaxed_in": "r²SCAN", "starting_structure": "a calculated one from the Materials Project"}, "ground_state": {"method": "r²SCAN", "program": "our DFT code", "energy_above_hull_meV_per_atom": 0, "magnetic_order": "none"}, "notes_on_the_results": {"notes": ["Aligned by the mean electrostatic potential, HSE06's valence-band top lies 0.75 eV below r²SCAN's, and its conduction-band bottom 0.14 eV above r²SCAN's, whose gap is 1.44 eV with the supercell's settings. Unless it is said below, a deep level stays put while those edges move, so its depth changes by that edge's shift.", "At a charge of +1, with two unpaired electrons and 69% of the atoms' spin on one Ni, it has 4 S at 2.29 Å, where Cu had 4 S at 2.29 to 2.32 Å. At a charge of 0, with one unpaired electron and 87% of the atoms' spin on one Ni, it has 4 S at 2.26 to 2.29 Å, where Cu had 4 S at 2.29 to 2.32 Å. At a charge of −1, it has 4 S at 2.18 to 2.23 Å, where Cu had 4 S at 2.29 to 2.32 Å.", "At a charge of +1 the defect can capture an electron from the conduction-band bottom, which frees 1.51 eV. The atoms then move, by 1.4 amu^½ Å in mass-weighted distance, and give 0.16 eV to phonons, so the emission peaks at 1.35 eV. Of that relaxation, 0.06 eV is the correction for the cell's size, mostly for the ions' polarisation beyond it. The motion and its forces are only those within the cell. By the forces that set off that motion, the phonons' mean energy is 40 meV, and so the Huang–Rhys factor is 4.0. That makes the band 0.19 eV wide at half its height in the cold, and 0.23 eV at 300 K. The two states' parabolas cross 2.8 eV up, which is the classical barrier to capture without light. Any error in HSE06's gap passes into these energies. Stiff modes rule the phonons' mean energy, so the Huang–Rhys factor is a lower bound. This isn't the light of a transition within Ni's own d or f shells, which wasn't calculated. In our tests in GaN, this method's emission peaks were 0.15 to 0.9 eV too low.", "With the Fermi level at the valence-band top, the formation energy is 3.15 eV at a charge of +3. By these runs that charge is never stable, and in a larger cell the defect may not keep it.", "With the Fermi level less than 0.26 eV above the valence-band top its energy is below zero, so it would form until it had pushed the Fermi level back."]}, "run_times": {"this_property": ["Our DFT code, r²SCAN single point (16 atoms, 36 k-points): 34 s on 4 vCPUs (Intel Xeon).", "Our DFT code, HSE06 single point with band energies (16 atoms, 54 k-points, bands at 1 k-point): 2.4 min on 16 vCPUs (Intel Xeon).", "Our DFT code, r²SCAN single point with band energies (16 atoms, 64 k-points, bands at 4 k-points): 17 s on 4 vCPUs (AMD EPYC).", "Our DFT code, r²SCAN DFPT Γ-point phonons, permittivity and Born charges with their ground state (16 atoms, 72 k-points, 72-point k-mesh for the density and further k-points of its own for the field's response): 86 s on 16 vCPUs (AMD EPYC).", "pydefect, finite-size charge corrections, 22 runs: 2 to 3 s each on 4 vCPUs (AMD EPYC), summing to 51 s.", "Its runs, timed or not, include those on the perfect crystal, and any on an element, but not those behind its hull of competing phases."]}}